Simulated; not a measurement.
{"formula": "LaSc2Co9", "space_group": "R-3m", "property": "magnetic ground state among collinear orders", "method": {"name": "r²SCAN", "program": "dft", "known_error": "On metals of V to Ni other than oxides and halides in our tests, it told rightly whether a magnet has a net moment or is an antiferromagnet in 82 of 96, made strong magnets' net moments 14% too large on average, and gave moments to 13 of 22 that have no magnetic order. Its competing phases and elements may have used any of our builds. Put on one zero, their energies agreed within 0.13 meV per atom in nine of ten, but about one magnetic run in fifty ended in another state."}, "notes": ["The moments are spins alone, and a site's is that within a sphere whose radius is about 0.4 of its atom's shortest bond.", "A label such as Co1 counts that element's sites, in the structure's order.", "Moments that are too large can reverse the polarisation's sign, as they do in iron.", "r²SCAN puts the magnetic metals Cr, Fe and Co too low in energy beside many of their compounds, so one that has been made can seem unstable, most of all where that element is among its competing phases.", "In our tests r²SCAN made most magnetic metals' net moments too large, a few by over half. A weak moment can be several times too large, and even a large one may not be real."], "caution": "Some of these results are doubtful; see the notes after them.", "structure": {"cell": {"a": 4.988, "c": 23.505}, "sites": [["La", "3a", 0, 0, 0], ["Sc", "6c", 0, 0, 0.1439], ["Co", "3b", 0, 0, 0.5], ["Co", "6c", 0, 0, 0.3294], ["Co", "18h", 0.1663, 0.8337, 0.2478]], "relaxed_in": "r²SCAN", "starting_structure": "a calculated one from the Alexandria database"}, "values": {"magnetic_order": "ferromagnetic", "kind_of_order_is_decided_in_this_method": true, "net_moment_μB_per_formula_unit": 11.93, "magnetisation_T": 0.82, "site_moments_μB": {"La": -0.25, "Sc": -0.44, "Co1": 1.84, "Co2": 1.75, "Co3": 1.66}, "spin_polarisation_at_fermi_level_percent": -60, "list_of_orders": [{"order": "parallel spins", "energy_meV_per_magnetic_atom": 0}, {"order": "spins opposed in none of the Co1–Co3 pairs at 2.39 Å, none of the Co2–Co3 pairs at 2.40 Å and all at 2.55 Å", "energy_meV_per_magnetic_atom": 60}, {"order": "spins opposed in none of the Co1–Co3 pairs at 2.39 Å, 1/3 of the Co2–Co3 pairs at 2.40 Å and none at 2.55 Å", "energy_meV_per_magnetic_atom": 95}, {"order": "spins opposed in all of the Co1–Co3 pairs at 2.39 Å, all of the Co2–Co3 pairs at 2.40 Å and none at 2.55 Å", "energy_meV_per_magnetic_atom": 199}]}, "ground_state": {"method": "r²SCAN", "program": "dft", "energy_above_hull_meV_per_atom": 40}, "notes_on_the_results": {"notes": ["By their coarse meshes of k-points, the list's energies can be several meV off.", "The polarisation is averaged over about 0.1 eV, and is negative since it favours the minority spin.", "The opposed moments on La and Sc are too small to count in the order's name, and over 0.5 μB they would make it ferrimagnetic.", "This is the lowest state found from 15 collinear starts. The list's distances and energies, per Co, are from rougher runs with fewer k-points, on the structure relaxed from parallel spins. With the two compared states relaxed and with the full k-points, the best other state lies 52 meV per Co higher. The list leaves out further states, from +97 up."]}}